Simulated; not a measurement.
{"material": "amorphous Si₅₇Al₂₃B₁₂Ba₈ oxynitride with 48% N", "nominal_atomic_percent": {"Al": 9.55, "B": 4.98, "Ba": 3.32, "N": 28.06, "O": 30.4, "Si": 23.68}, "how_its_cells_were_made": "The learned potential PET-MAD-S 1.6 cooled 6 melts of about 103 atoms (starting temperature 4000 to 4400 K) at 110 to 120 K/ps, with its pressure corrected to DFT's, to 45% of their starting temperature, and then to 300 K in a few ps. VASP, in r²SCAN+rVV10 without spin, then relaxed each glass's atoms and volume at 0 K. Springs kept the hot anions from pairing. So fast a quench leaves more disorder than a real glass has, and the composition may really crystallise or unmix.", "cell": "Number 4 of 6. One cell's values scatter about the glass's.", "atoms_in_the_cell": {"Al": 10, "B": 5, "Ba": 4, "N": 29, "O": 31, "Si": 24}, "structure": {"method": "A learned potential's quench, last relaxed in r²SCAN+rVV10 by our DFT code.", "cubic_cell_side_angstrom": 10.969, "positions_angstrom": {"Al": [[10.07, 2.79, 2.46], [1.32, 0.37, 9.31], [4.51, 6.68, 10.43], [8.26, 1.47, 5.06], [5.97, 10.4, 3.62], [9.69, 7.61, 1.23], [1.27, 7.73, 9.76], [10.36, 1.13, 7.09], [3.17, 0.87, 4.47], [5.9, 2.48, 2.96]], "B": [[3.74, 9.09, 5.03], [4.6, 0.54, 6.93], [7.29, 0.62, 1.64], [5.84, 1.58, 5.11], [2.64, 4.71, 7.16]], "Ba": [[7.63, 7.38, 8.11], [7.11, 0.5, 8.59], [3.04, 4.33, 4.08], [7.91, 5.48, 4.41]], "N": [[10.02, 6.12, 2.18], [3.94, 10.44, 7.87], [1.58, 1.66, 3.82], [2.29, 3.59, 8.11], [6.89, 1.97, 1.51], [10.92, 8.43, 0.12], [1.74, 5.82, 6.92], [3.39, 1.44, 6.53], [5.79, 0.87, 6.36], [0.04, 1.85, 8.93], [1.09, 10.8, 7.52], [6.89, 4.06, 10.48], [8.23, 9.38, 10.44], [2.05, 9.56, 10.01], [3.83, 4.37, 6.44], [0.38, 2.48, 6.32], [9.11, 8.15, 4.98], [3.51, 7.7, 5.57], [2.87, 10.2, 5.24], [0.06, 3.97, 3.67], [0.73, 8.24, 6.29], [5.06, 9.03, 4.4], [10.81, 10.87, 10.49], [1.46, 10.45, 1.91], [0.16, 1.98, 1.2], [6.85, 2.51, 4.59], [6.48, 10.4, 1.85], [4.95, 1.13, 3.92], [8.93, 3.77, 1.41]], "O": [[10.0, 10.41, 6.14], [9.77, 1.87, 4.06], [7.65, 9.54, 6.95], [2.52, 1.4, 10.04], [8.44, 8.45, 2.01], [4.52, 8.32, 9.74], [0.07, 6.88, 8.82], [6.89, 5.76, 1.77], [2.32, 6.54, 10.59], [8.79, 2.0, 10.43], [10.67, 4.38, 8.17], [2.54, 8.05, 8.15], [4.67, 2.7, 10.86], [10.01, 6.16, 6.43], [8.62, 0.21, 1.42], [6.36, 6.77, 10.35], [5.13, 4.03, 2.61], [2.91, 1.81, 1.64], [10.09, 9.24, 8.45], [5.15, 6.3, 3.72], [0.19, 4.97, 0.03], [0.52, 6.63, 4.3], [1.67, 5.61, 2.12], [4.36, 6.21, 1.17], [8.7, 1.52, 6.76], [4.54, 5.15, 9.54], [8.78, 6.11, 10.94], [2.5, 3.92, 0.22], [7.78, 10.69, 4.55], [5.09, 2.84, 8.4], [6.32, 6.88, 5.91]], "Si": [[1.02, 9.85, 0.48], [5.33, 5.61, 2.26], [0.31, 2.52, 4.65], [5.27, 3.76, 9.78], [0.04, 9.53, 7.12], [3.45, 9.22, 9.01], [0.32, 5.56, 3.11], [2.23, 7.43, 6.63], [8.51, 9.58, 5.6], [1.45, 1.13, 2.11], [1.74, 5.28, 0.49], [0.68, 3.11, 7.93], [9.84, 9.49, 10.07], [7.17, 5.67, 0.14], [3.11, 2.42, 0.16], [0.14, 5.82, 7.63], [3.75, 2.97, 7.38], [7.88, 9.67, 1.13], [7.82, 2.91, 0.47], [2.61, 10.86, 6.78], [9.79, 5.09, 0.85], [10.4, 1.58, 10.63], [5.14, 7.41, 4.98], [10.51, 7.4, 5.38]]}}, "density": {"method": "The volume that VASP's r²SCAN+rVV10 gave after the learned potential's quench.", "known_error": "It was 4% from the measured density (root mean square) in 45 oxide glasses and dense films.", "g_per_cm3": 3.08}, "thermal_conductivity": {"method": "Calculated by the harmonic theory of Allen and Feldman, in r²SCAN+rVV10 without spin, by our plane-wave PAW DFT code. That relaxed the cell's atoms again at its volume, to 0.003 eV/Å, and found its force constants by perturbation theory, at 500 eV and Γ. They were interpolated to 4×4×4 wavevectors, with the long-ranged forces of the Born charges. A mode's diffusivity sums its couplings to the others by the heat flux, and we gave that sum's delta function a Gaussian's standard deviation of 1.6 meV, which is four spacings of the lower half of the modes. The modes have Bose–Einstein statistics, and the structure is frozen at every temperature. Anharmonicity, the long free paths of sound waves, any electrons' heat and a film's interfaces are left out.", "known_error": "It usually reads low, and it failed its check on films. For about 55 bulk oxide glasses at room temperature, it gave a median 0.8 of the measured value, and 0.65 to 1.1 for eight in ten. About a quarter of those were measured as diffusivities, which we multiplied by our own heat capacities. For 19 oxide and nitride films the median was 0.8 too, but that range was 0.5 to 1.6, and it predicted the changes between one laboratory's films no better than assuming none. In–Zn and In–Ga–Zn oxides read 0.45 to 0.75, and no oxide of Hf or Zr could be checked. Other temperatures are nearly unchecked, and the cold values can be much lower still, as Si₃N₄'s was at 100 K.", "at_300_k_w_per_m_k": 0.826, "along_x_y_and_z_at_300_k_w_per_m_k": [0.725, 0.965, 0.787], "by_temperature_w_per_m_k": {"100 K": 0.339, "150 K": 0.516, "200 K": 0.65, "250 K": 0.75, "300 K": 0.826, "400 K": 0.928, "500 K": 0.991, "600 K": 1.03}}, "dielectric_response": {"method": "Perturbation theory in r²SCAN+rVV10 by our DFT code, on a shifted 2×2×2 mesh, with the ions' part from the harmonic modes at Γ. One soft mode can dominate that part in a cell.", "known_error": "These weren't themselves checked against measurements. In 356 oxide cells both constants were a median 2% above those of a method in VASP, whose static constant erred by about 25% against measured oxides. That one was 1.6 to 1.8 times too high for five of nine films with much La or Zr, and only 0.4 to 0.6 of the four highest measured constants, those of Nb₂O₅, SrTa₂O₆, LaLuO₃ and a bismuth borate.", "electronic_dielectric_constant": 3.13, "static_dielectric_constant": 8.03, "mean_born_charges_e": {"Al": 2.72, "B": 1.73, "Ba": 2.71, "N": -2.19, "O": -1.88, "Si": 3.12}}, "run_times": ["r²SCAN+rVV10 relaxation, perturbation theory with a field and Allen–Feldman sums in our DFT code (103 atoms): 376 s on 16 vCPUs (AMD EPYC)."]}